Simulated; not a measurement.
{"formula": "Y2P4O13", "space_group": "C222_1", "property": "piezoelectric response", "method": {"name": "r²SCAN, from the Berry phases and stresses of strained cells, the Born charges and the vibrations at Γ, at 0 K", "program": "dft", "known_error": "In our tests of r²SCAN on three crystals like wurtzite, d₃₃ was 2 to 20% from the measured one, and a soft crystal's coefficients, or those whose electrons' and atoms' parts largely cancel, can be much further off."}, "notes": ["The coefficients are the independent ones of one domain, in Voigt's notation, with x along a and y in the plane of a and b. e is for a held strain, and d for a free crystal.", "The remaining notes are on the crystal's structure and ground state.", "The gap in r²SCAN is typically 20 to 30% too narrow, by our tests."], "caution": "Some of these results are doubtful; see the notes after them.", "values": {"largest_longitudinal_e_C_per_m2": 0.0, "largest_longitudinal_d_pC_per_N": 0.1, "largest_shear_d_pC_per_N": 0.2, "size_of_hydrostatic_d_pC_per_N": 0.0, "largest_longitudinal_g_mV_m_per_N": 0.9, "largest_thickness_coupling_k2_percent": 0.0, "largest_shear_thickness_coupling_k2_percent": 0.0, "largest_clamped_film_e31f_C_per_m2": 0.01, "largest_harvesting_figure_GPa": 0.0, "e_C_per_m2": {"e14": 0.0, "e25": 0.0, "e36": 0.0}, "d_pC_per_N": {"d14": -0.1, "d25": 0.1, "d36": -0.2}, "elastic_constants_GPa": {"C11": 154, "C12": 22.2, "C13": 30.2, "C22": 136, "C23": 67.0, "C33": 162, "C44": 29.6, "C55": 42.7, "C66": 17.2}}, "structure": {"cell": {"a": 7.041, "b": 17.35, "c": 8.588}, "sites": [["Y", "8c", 0.2502, 0.1465, 0.1467], ["P", "8c", 0.2138, 0.4359, 0.2737], ["P", "8c", 0.2407, 0.1594, 0.5008], ["O", "4b", 0, 0.4109, 0.25], ["O", "8c", 0.0789, 0.3518, 0.9032], ["O", "8c", 0.0787, 0.1574, 0.3828], ["O", "8c", 0.2044, 0.0837, 0.6062], ["O", "8c", 0.2092, 0.1162, 0.8962], ["O", "8c", 0.2336, 0.4797, 0.7017], ["O", "8c", 0.244, 0.2278, 0.6067]], "relaxed_in": "r²SCAN", "starting_structure": "a calculated one from the Materials Project"}, "ground_state": {"method": "r²SCAN", "program": "dft", "energy_above_hull_meV_per_atom": 7, "magnetic_order": "none"}, "notes_on_the_results": {"notes": ["The longitudinal e is largest in size along (x, y, z) = (0.58, 0.58, 0.58), at 0.00 C/m². Of that, 0.00 comes from the electrons with the atoms held, and 0.00 from the atoms' shifts.", "A plate's most nearly longitudinal thickness vibration has a coupling k² of under 0.1%, however the plate is cut. A shear thickness vibration's k² is under 0.1% in any cut.", "In a film that its substrate holds in the plane, the transverse coefficient e₃₁,f, which is the charge on its faces for a stretch in the plane, is up to 0.01 C/m² in size, with the film's normal along (x, y, z) = (0.85, 0.40, 0.34). The harvesting figure e₃₁,f²/ε is under 0.1 GPa.", "In size, the largest longitudinal d is 0.1 pC/N, along (x, y, z) = (0.58, 0.58, 0.58). The largest voltage coefficient g of a plate with electrodes on its faces, which is d over the free crystal's permittivity, both along its normal, is 0.9 mV m/N, along (x, y, z) = (0.58, 0.58, 0.57). The largest shear coefficient of any cut is 0.2 pC/N in size, with the field along c, and the shear in the plane normal to the field. The crystal isn't polar, so an equal pressure on all sides gives no polarisation.", "No total e here reaches 0.1 C/m², and two programs' values can differ by 0.02 C/m², so e and the figures that follow from it are rough.", "The remaining notes are on the crystal's structure and ground state.", "Learned potentials relaxed some other structures of this formula and put them higher, and DFT didn't calculate them, so one may still be lower."]}, "run_times": {"this_property": ["r²SCAN DFPT Γ-point phonons, permittivity and Born charges with their ground state (38 atoms, 24 k-points, further k-points of its own for the field's response): 3.6 min on 16 vCPUs (AMD EPYC).", "r²SCAN single point with Berry-phase polarisation, 7 runs (38 atoms, 48 k-points): 69 to 96 s each on 16 vCPUs (AMD EPYC), summing to 9.5 min.", "Together these used 3.5 vCPU-hours."]}}